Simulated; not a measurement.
{"formula": "CaB4O7", "space_group": "Pmn2_1", "property": "Seebeck coefficient against doping and temperature", "of": {"carriers": "holes"}, "method": {"name": "Boltzmann equation at a constant relaxation time, on HSE06's bands with spin–orbit coupling, as our own script fitted them to its levels and r²SCAN's", "program": "The DFT code and BoltzTraP2 26.3.1", "known_error": "In our only tests with gaps over 1 eV in r²SCAN, on three oxides and TiCoSb, whose gaps reach 2.2 eV, it fell short of all 14 measured coefficients, typically by a third. Our checks add no k-points between the lines that a note describes, so a value can occasionally be off by several times what they show, above all where many bands cross near an edge, as in a supercell."}, "notes": ["Each mass is that of one parabolic band with as many holes and the same conductivity or Seebeck coefficient.", "The values without an axis are for grains of all orientations side by side.", "While one sign of carrier conducts, the coefficient depends on how the relaxation time changes with energy, and not on its length. The second set of values has scattering in proportion to the density of states, which in doped crystals missed measurements by more, nearly always falling short, and sometimes had the wrong sign.", "Doping only moves the Fermi level in the static crystal's bands, which is crude at 10²¹ per cm³. Phonon drag and polarons are left out, and whether the crystal can be so doped or so heated isn't calculated.", "The remaining notes are on the crystal's structure and ground state.", "A real form can lie above another if it is made at high pressure or temperature. DFT can also misrank two forms, as r²SCAN puts rutile above anatase, and hcp Co above bcc.", "The gap in r²SCAN is typically 20 to 30% too narrow, by our tests."], "caution": "Some of these results are doubtful; see the notes after them.", "values": {"net_doping_per_cm3": [1e+18, 1e+19, 1e+20, 1e+21], "seebeck_coefficient_microvolt_per_K": {"300 K": [723, 524, 327, 138], "600 K": [791, 593, 394, 199], "900 K": [828, 629, 431, 234]}, "seebeck_coefficient_with_scattering_by_density_of_states_microvolt_per_K": {"300 K": [685, 487, 291, 107], "600 K": [756, 558, 360, 165], "900 K": [796, 598, 400, 203]}, "seebeck_coefficient_by_axis_microvolt_per_K": {"a": {"300 K": [715, 517, 321, 147], "600 K": [804, 606, 408, 216], "900 K": [853, 654, 456, 261]}, "b": {"300 K": [711, 512, 314, 114], "600 K": [762, 564, 366, 167], "900 K": [802, 604, 406, 209]}, "c": {"300 K": [729, 531, 333, 144], "600 K": [795, 596, 398, 202], "900 K": [826, 628, 430, 231]}}, "conductivity_over_relaxation_time_1e18_per_ohm_m_s": {"300 K": [0.0071, 0.071, 0.71, 6.6], "600 K": [0.0058, 0.058, 0.57, 5.4], "900 K": [0.0046, 0.046, 0.46, 4.3]}, "conductivity_over_relaxation_time_by_axis_1e18_per_ohm_m_s": {"a": {"300 K": [0.0036, 0.036, 0.35, 3.2], "600 K": [0.003, 0.03, 0.3, 2.9], "900 K": [0.0026, 0.026, 0.26, 2.5]}, "b": {"300 K": [0.0044, 0.044, 0.44, 3.9], "600 K": [0.003, 0.03, 0.3, 2.6], "900 K": [0.0021, 0.021, 0.21, 1.9]}, "c": {"300 K": [0.013, 0.13, 1.3, 13], "600 K": [0.011, 0.11, 1.1, 11], "900 K": [0.0091, 0.091, 0.91, 8.6]}}, "fermi_level_below_the_valence_band_top_eV": {"300 K": [-0.15, -0.09, -0.03, 0.04], "600 K": [-0.37, -0.25, -0.13, 0.01], "900 K": [-0.6, -0.42, -0.24, -0.05]}, "conductivity_mass_in_electron_masses": {"300 K": [4.0, 4.0, 4.0, 4.3], "600 K": [4.9, 4.9, 4.9, 5.2], "900 K": [6.1, 6.1, 6.1, 6.5]}, "seebeck_mass_in_electron_masses": {"300 K": [5.9, 5.9, 5.9, 5.5], "600 K": [5.0, 5.0, 5.0, 4.7], "900 K": [4.4, 4.4, 4.4, 4.3]}, "highest_power_factor_over_relaxation_time_1e10_W_per_m_K2_s": {"300 K": 13, "600 K": 21, "900 K": 24}, "doping_at_that_power_factor_per_cm3": {"300 K": 7e+20, "600 K": 1e+21, "900 K": 1e+21}, "seebeck_coefficient_at_that_power_factor_microvolt_per_K": {"300 K": 165, "600 K": 199, "900 K": 234}, "gap_of_these_bands_eV": 8.58}, "structure": {"cell": {"a": 10.583, "b": 4.367, "c": 4.192}, "sites": [["Ca", "2a", 0, 0.1955, 0], ["B", "4b", 0.1206, 0.6731, 0.4933], ["B", "4b", 0.2493, 0.8218, 0.0164], ["O", "2a", 0, 0.7831, 0.6033], ["O", "4b", 0.1336, 0.7229, 0.1529], ["O", "4b", 0.1378, 0.3522, 0.5704], ["O", "4b", 0.2251, 0.8629, 0.6571]], "relaxed_in": "r²SCAN", "starting_structure": "a calculated one from the Materials Project"}, "ground_state": {"method": "r²SCAN", "program": "dft", "energy_above_hull_meV_per_atom": 6, "magnetic_order": "none"}, "notes_on_the_results": {"notes": ["The bands are r²SCAN's, corrected by a fit to HSE06's own levels at 38 k-points. Near the edges the fit misses a point that is left out of it by about 3 meV, on average.", "The bands have a gap of 8.58 eV, against a gap of 7.11 eV in r²SCAN with spin–orbit coupling.", "Within 0.3 eV of their top, the valence bands have maxima at the zone-boundary point k = (0.5, 0.5, 0.5) (one valley, shared by 2 bands) and at the zone-boundary point k = (0.5, 0.5, 0) (one valley, 0.21 eV lower). Here k is in the reciprocal axes of the conventional cell. Valleys with a barrier of under 15 meV between them count as one. Where two bands cross, the interpolation can make the crossing look like a valley.", "The sums count the calculated bands' states within 1.2 eV of the band edges, with BoltzTraP2's limit on the Fermi function's argument (fd._FD_XMAX) set to 60. For the second set, our script finds the mean squared velocity at each energy in bins of 0.005 meV, on up to eight randomly shifted k-meshes.", "BoltzTraP2 interpolated the bands from 693 k-points that symmetry leaves distinct, and misses further points near the edges by about 1 meV. The crystal's lattice planes lie up to 10.6 Å apart, so each k-point near a band edge was put on a line of 16 across the zone, at right angles to those planes. As a check, the sums were repeated with lines of half as many, and with a Fourier series that is smoother from one line to the next, each time with other random shifts. That changes the given tables of Seebeck coefficients and conductivities by 3% or less, with a coefficient's size taken as at least 86 μV/K and at most 500.", "The highest power factor is sought among the dopings of 10¹⁷ to 10²¹ per cm³ that give the coefficient the carriers' own sign, and leave the Fermi level within 0.5 eV of the gap. At 600 and 900 K it is still rising at one of those limits.", "The remaining notes are on the crystal's structure and ground state.", "The crystal lies 6 meV per atom above another structure of this formula, one from the Materials Project in space group P2_1/c."]}, "run_times": {"this_property": ["r²SCAN+SOC single point with band energies, 11 runs (24 atoms, 60 k-points): from 17 s (bands at 8 k-points) to 3.2 min (bands at 108 k-points) on 16 vCPUs, summing to 17 min.", "Gaussian-process model of a hybrid's correction to the bands, 3 runs: 1 to 2 s each on 4 vCPUs (Intel Xeon), summing to 5 s.", "HSE06+SOC single point with band energies, 2 runs (24 atoms, 18 k-points, light settings): 3.3 min (bands at 12 k-points) and 6.0 min (bands at 18 k-points) on 16 vCPUs (AMD EPYC).", "BoltzTraP2, band interpolation and Boltzmann transport, 3 runs (24 atoms, 36 bands): from 98 s (382 irreducible k-points) to 3.1 min (693 irreducible k-points) on 4 vCPUs, summing to 6.8 min.", "BoltzTraP2, band interpolation and search for valleys (24 atoms, 36 bands, 159 irreducible k-points): 4 s on 4 vCPUs (AMD EPYC).", "Together these used 7.5 vCPU-hours."]}}